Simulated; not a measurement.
{"formula": "Cu2CdGeSe4", "space_group": "Pmn2_1", "property": "point defect", "of": {"defect": "Ge on Cu's site"}, "method": {"name": "HSE06 supercell at one k-point, with the atoms held where r²SCAN left them after a search in PBEsol, and corrected for its size", "program": "VASP 6.6.1, with our DFT code for the band gap and the permittivities, and pydefect 0.10.1 for the correction"}, "notes": ["Charges from +3 to −1 were calculated, in a supercell of 48 atoms whose images lie 9.6 Å apart. There, at one mean-value k-point, away from Γ, VASP relaxed 20 defect structures with PBEsol, and then, with r²SCAN, the best at each charge that the defect held. A relaxation stops, often at its first step in the second functional, once it is predicted to gain under 4 meV more in the first or 8 meV in the second, and that gain is counted. One that runs out of steps may have up to 50 meV left. The size correction (after Kumagai and Oba) uses a static permittivity of 12.0 to 12.6 by axis, from our DFT code's perturbation theory with r²SCAN. That functional gives this crystal a direct gap of only 0.21 eV, so the permittivity is a rough one, from a coarse k-mesh that avoids the points of high symmetry.", "A shallow level's depth isn't the hybrid's own, since the model takes its mass and permittivity from the study in r²SCAN.", "The remaining notes are on the crystal's structure and ground state.", "r²SCAN puts Cu's and Ag's filled d levels too high, so such a compound's gap is typically 0.6 to 1.1 eV too narrow, and can close."], "caution": "Some of these results are doubtful; see the notes after them.", "structure": {"cell": {"a": 8.102, "b": 6.891, "c": 6.62}, "sites": [["Cu", "4b", 0.2486, 0.1723, 0], ["Cd", "2a", 0, 0.3446, 0.4961], ["Ge", "2a", 0, 0.6745, 0.995], ["Se", "2a", 0, 0.3389, 0.8984], ["Se", "2a", 0, 0.7048, 0.3575], ["Se", "4b", 0.2336, 0.8463, 0.8627]], "relaxed_in": "r²SCAN", "starting_structure": "a calculated one from the Open Quantum Materials Database"}, "values": {"host_band_gap_eV": 0.94, "stable_charges": [1, 0], "transition_levels": [{"charges": "+1/0", "above_valence_band_eV": 0.94, "below_conduction_band_eV": 0.0, "kind": "shallow donor"}]}, "ground_state": {"method": "r²SCAN", "program": "our DFT code", "energy_above_hull_meV_per_atom": 6, "magnetic_order": "none"}, "notes_on_the_results": {"notes": ["VASP then ran HSE06 on five of the defect's structures and on the perfect cell, with the atoms held. Those are the states that were stable in r²SCAN or might become so, and the hybrid hasn't tested any other charge. The valence-band top is the perfect cell's highest level, moved by r²SCAN's step from its k-point to the true top, and the gap of 0.9 eV is HSE06's by our DFT code.", "As the Fermi level rises through the gap, the defect's charge goes from +1 to 0. (+1/0) is shallow: no deeper state of its electron was found, and a hydrogen-like model with a calculated band mass of 0.09 free-electron masses binds it by under 0.01 eV. No negative state was found to be stable in the gap (though the crossing (+1/−1) lies only 0.12 eV inside the conduction band).", "Counting from the valence-band top, the study from r²SCAN's energies, in the same gap, has (+2/+1) at 0.07 eV; (+1/0) shallow, under 0.01 eV from the conduction-band bottom by a hydrogen-like model.", "At a charge of +1, it has 4 Se at 2.65 to 2.70 Å, where Cu had 4 Se at 2.40 to 2.43 Å.", "With so narrow a gap in r²SCAN the bands are far from parabolic, so the band mass is rough, and so is a shallow level's depth. Only the nearest neighbours are listed, so longer bonds may be left out.", "Another form of this crystal is 3 meV per atom lower, so this one may be unstable to a distortion that this supercell can't hold."], "on_the_method": {"known_error": "This sort of defect wasn't checked systematically, but donors' levels deeper than 0.1 eV were 0.3 eV from measured ones on average, and anion vacancies' 0.5 eV."}}, "run_times": {"this_property": ["Our DFT code, r²SCAN single point (16 atoms, 36 k-points): 26 s on 4 vCPUs (AMD EPYC).", "Our DFT code, HSE06 single point, 2 runs (16 atoms, 54 k-points): 4.3 to 4.7 min each on 16 vCPUs (AMD EPYC).", "Our DFT code, HSE06 single point with band energies (16 atoms, 54 k-points, bands at 4 k-points): 7.3 min on 16 vCPUs (AMD EPYC).", "Our DFT code, r²SCAN single point with band energies (16 atoms, 54 k-points, bands at 4 k-points): 33 s on 4 vCPUs (AMD EPYC).", "Our DFT code, r²SCAN DFPT permittivity and Born charges with their ground state (16 atoms, 36 k-points): 11 min on 16 vCPUs (AMD EPYC).", "Our DFT code, r²SCAN DFPT Γ-point phonons with their ground state (16 atoms, 36 k-points): 98 min on 16 vCPUs (AMD EPYC).", "pydefect, finite-size charge corrections, 25 runs: 2 to 3 s each on 4 vCPUs (AMD EPYC), summing to 59 s.", "Its runs, timed or not, include those on the perfect crystal, and the semilocal search for the defect's structures."]}}